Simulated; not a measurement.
{"formula": "YZr2P3", "space_group": "Immm", "property": "optical response and colour of a metal", "method": {"name": "r²SCAN", "program": "dft", "known_error": "In our tests on 21 metals, its reflectance near 633 nm missed the measured one by 4 percentage points in the median, but by 19 to 28 in copper, TiN and AuAl₂, and in an earlier test by 38 in VN."}, "notes": ["The spectrum is that of independent particles, without local fields or spin–orbit coupling. The free electrons' damping isn't calculated, but taken as 0.1 eV. The transitions between bands are smeared by 0.1 eV, and their lifetimes, which would smooth peaks and dips, are left out.", "A reflectance is a flat surface's at normal incidence, and the colour is that of its mirror reflection in daylight. They and ε are means over polarisations. The film is free-standing and has that mean ε, and the sunlight is AM1.5G. The sphere is far smaller than the wavelength, and a value for a range is a mean over photon energy. The dip is the lowest clear local minimum from 390 to 750 nm, and its place is only rough.", "The lowest plasmon is taken as the first energy at which ε₁ rises through zero with an ε₂ under 2, or under 5 if that zero is sharp. The strongest peak of energy loss can lie far higher. Over 8 eV ε₁ often grazes zero, so the plasmon can be many eV wide, and another zero could have counted. Its energy hasn't been tested against measurement."], "structure": {"cell": {"a": 3.82, "b": 5.409, "c": 11.467}, "sites": [["Y", "2a", 0, 0, 0], ["Zr", "4i", 0, 0, 0.3375], ["P", "2d", 0.5, 0, 0.5], ["P", "4j", 0.5, 0, 0.1745]], "relaxed_in": "r²SCAN", "starting_structure": "a calculated one from the Alexandria database"}, "values": {"unscreened_plasma_energy_of_free_electrons_eV": 5.23, "least_unscreened_plasma_energy_over_polarisations_eV": 4.66, "polarisation_of_plasmon_and_onset": "along b", "lowest_plasmon_eV": 17.94, "interband_onset_eV": null, "reflectance_percent": {"450 nm": 36, "550 nm": 32, "633 nm": 30, "650 nm": 31}, "permittivity_at_633_nm": {"ε1": 3.4, "ε2": 7.0}, "dip_in_reflectance": {"wavelength_nm": 620, "reflectance_percent": 30}, "interband_ε2": {"0.5 eV": 29, "0.75 eV": 27, "1 eV": 11, "1.25 eV": 7.2, "1.5 eV": 6.3, "2 eV": 6.8, "3 eV": 12, "5 eV": 8.7}, "colour_CIELAB": {"L*": 63, "a*": 0, "b*": -6, "C*": 6}, "sunlight_absorbed_by_an_opaque_piece_percent": 49, "daylight_through_a_10_nm_film_percent": 47, "width_of_hyperbolic_range_eV": 0.0, "absorption_of_a_small_sphere_in_water_um2_per_um3": {"400 to 700 nm": 14, "700 to 1350 nm": 13}, "mean_interband_ε2_from_800_to_2500_nm": 15}, "ground_state": {"method": "r²SCAN", "program": "dft", "energy_above_hull_meV_per_atom": 44, "magnetic_order": "none"}, "notes_on_the_results": {"notes": ["The free electrons' plasma energy is 5.23 eV (5.4 along a, 5.6 along b and 4.7 along c). The plasmon is given for light polarised along b, where the crystal conducts best. That polarisation's ε₁ first rises through zero at 1.59 eV, but with an ε₂ of 6.9 that is too damped to count as a plasmon. The lowest zero that is sharp, or has little loss, is the plasmon at 17.94 eV.", "Up to 8 eV, the mean ε₂ of the transitions between bands has a local peak of 13 at 3.2 eV. For light polarised along b, the ε₂ of the transitions between bands is already over 1 at 0.3 eV, the lowest energy that is looked at, so no onset is given. A clear window, in which it stays under 1 just above the plasmon, is looked for only where the plasmon lies under 5 eV.", "At 633 nm, depending on the polarisation, it reflects 29% along a, 31% along b and 31% along c, a contrast of 3 points by the unrounded values.", "Between 0.5 and 5 eV, a small sphere of it in water absorbs with its most prominent peak at 1.53 eV, where its cross-section for each volume is 22 μm² per μm³ and ε is −2.0 + 6.1i for the polarisation that absorbs most. By 5 eV that cross-section has risen further, to 51. The sphere's plasmon needs ε₁ near −3.5 and a small ε₂.", "From 5.38 eV to 7.13 eV, ε₁ is negative for one polarisation and positive for another, and that is the widest of several such stretches. But to count as hyperbolic it has to be larger in size than ε₂ in both, and no such range is 0.05 eV wide. Within that stretch it comes nearest at 5.97 eV, where ε is 0.30 + 8.1i along a, −0.84 + 6.8i along b and 0.89 + 7.2i along c."]}, "run_times": {"this_property": ["r²SCAN single point with independent-particle optics (6 atoms, 480 k-points, 240-point k-mesh for the optics, 77 bands, k·p interpolation between the k-points): 56 s on 4 vCPUs (AMD EPYC)."]}}